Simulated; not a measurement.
{"fragment": "CH2CCH", "formula": "C3H3", "face": "Rh(100)", "about": "Part of a network of reactions for the thermal atomic layer deposition of Rh on itself. The slab was cut from the crystal at rev-vdW-DF2's lattice (a = 3.811 Å), and is 7.6 Å thick, with its lowest 60% of atoms held. In rev-vdW-DF2 its surface energy is 14% above that of the lowest face that was tried, (111). In rev-vdW-DF2's tests of this slab with Cl, CO and an adatom, a finer k-mesh than the energies' moved an energy of adsorption by up to 0.01 eV (0.6%), a wider cell (where the site was the same) by 0.007 eV (0.4%), and more held layers by 0.02 eV (1.1%), where the percentages are of those energies' mean size.", "method": "Plane-wave PAW DFT. rev-vdW-DF2 made the structures and vibrations, from starts that learned potentials proposed, and r²SCAN+rVV10, optB88-vdW and RPBE are single points on those structures. optB88-vdW is close kin to rev-vdW-DF2, so their agreement shows little, and RPBE has no dispersion, so it binds large fragments too weakly. A star marks what is adsorbed. Each fragment is alone in its cell on a clean face, where a film that grows is crowded and rough. Energies are electronic, with no zero-point energy unless they say so. The slab is Rh80, with its lowest 48 atoms held, in a cell of 1.16 nm² by 22.5 Å, with a dipole correction. Its k-mesh is 2×2 shifted for structures and 3×3 for energies, which are extrapolated from a Gaussian smearing of 0.2 eV. Each energy had a search for lower electronic states. rev-vdW-DF2's also tested for a magnet, and the other methods have spin only where it found one. Free molecules and solids were relaxed in rev-vdW-DF2 too, in cells and meshes of their own, and each method has one cutoff for them and the slab. Atoms count as bonded within 1.22 times the sum of their covalent radii plus 0.1 Å, and hollows of different stacking aren't told apart. Wavenumbers are with the slab held still, so by the reduced mass the stretch of a bond to one of its atoms is too low, by up to about half where that atom is much the lighter.", "search": "The learned potential PET-MAD relaxed 112 starts, which were made by docking it at random sites. It then tried 64 changes to the lowest. Another learned potential relaxed 144 more starts. DFT relaxed 3 of the proposed structures.", "known_errors": ["Against 9 binding energies of H, O and small molecules on Ru, Rh and Ir, derived from measurements, the mean absolute error was 0.33 eV (29% of the mean size) in rev-vdW-DF2, 0.49 (43%) in r²SCAN+rVV10, 0.33 (29%) in optB88-vdW and 0.29 (25%) in RPBE. In rev-vdW-DF2, all of them were too strong. RPBE's error is mostly that of NH₃ and two alkanes, which it binds too weakly or not at all. In rev-vdW-DF2, 7 differences between them of over 0.2 eV (0.61 on average) were 25% off, and 100% had the right sign. So rev-vdW-DF2 missed our pass mark (0.2 eV and 25%, with differences under 50% off and 85% right in sign). Trends between faces are barely tested. No measured case had a halogen, a precursor or a large ligand, or was on Mo or a compound.", "A random 75 early fragments were searched again, about three times as hard and from another seed. In rev-vdW-DF2 that found a state over 0.1 eV lower (3% of a mean formation energy) in 6 of them, by at most 0.8 eV. The larger ones among them had had about 50 to 65 starts on PET-MAD, where later ones have 112."], "first_starts_that_became_something_else_on_PET-MAD": {"CH2CC* + H*": 1}, "formation_energy_eV": {"reaction": "3 CH4(g) → CH2CCH* + 4.5 H2(g)", "rev-vdW-DF2": 2.08, "r²SCAN+rVV10": 2.26, "optB88-vdW": 2.15, "RPBE": 3.24, "range": "1.16 eV, 48% of their mean size (0.18 eV without RPBE)", "signs": "agree"}, "in_rev-vdW-DF2": {"bonded": "C to 2 Rh (×2); C to 1 Rh", "bonds_to_the_slab_Å": {"C1–Rh(s)": [2.04, 2.07], "C3–Rh(s)": [2.04, 2.12], "C4–Rh(s)": [2.17]}, "own_bonds_Å": {"C1–H2": 1.1, "C1–C3": 1.42, "C3–C4": 1.42, "C4–H5": 1.09, "C4–H6": 1.1}, "bader_charge_e": -0.34, "bader_charges_e": {"C1": -0.22, "H2": 0.07, "C3": -0.2, "C4": -0.09, "H5": 0.05, "H6": 0.05}, "work_function_eV": {"clean": 5.37, "with_it": 5.02}, "d_band_centre_of_the_bonded_atoms_when_clean_eV": -1.69, "largest_move_of_a_slab_atom_Å": 0.15, "wavenumbers_cm-1": "164 213 320 353 413 445 580 671 694 885 919 1018 1056 1326 1417 2961 2990 3082", "poses_and_their_eV_above_it_on_the_structures_mesh": [["C to 2 Rh (×2); C to 1 Rh", 0.0], ["C to 2 Rh (×3)", 0.71]], "structure_Å": "C1 0.00 0.00 1.50; H2 -0.01 -0.56 2.45; C3 0.04 1.42 1.50; C4 0.88 2.33 2.20; H5 0.53 3.34 2.42; H6 1.65 1.93 2.87; Rh(s) 1.38 -0.60 0.08; Rh(s) -1.29 -0.63 0.06; Rh(s) 1.47 2.15 0.12; Rh(s) -1.29 2.08 0.09"}, "run_times": ["a search for a fragment's poses with the learned potential PET-MAD (86 atoms): 376 s on 16 vCPUs (AMD EPYC).", "relaxations with a learned potential, and not DFT (86 atoms): 31 s on one shared H100.", "rev-vdW-DF2 relaxation of a slab, 4 runs (80 to 86 atoms): 67 to 175 s each on 16 vCPUs (AMD EPYC, Intel Xeon).", "rev-vdW-DF2 single point on a slab, with a search for lower electronic states, 3 runs (80 to 86 atoms): 26 to 1,094 s each on 16 vCPUs (AMD EPYC, Intel Xeon).", "r²SCAN+rVV10 single point on a slab, with a search for lower electronic states, 2 runs (80 to 86 atoms): 209 to 309 s each on 16 vCPUs (AMD EPYC, Intel Xeon).", "optB88-vdW single point on a slab, with a search for lower electronic states, 2 runs (80 to 86 atoms): 81 to 98 s each on 16 vCPUs (AMD EPYC, Intel Xeon).", "RPBE single point on a slab, with a search for lower electronic states, 2 runs (80 to 86 atoms): 41 to 74 s each on 16 vCPUs (Intel Xeon).", "rev-vdW-DF2 force constants of an adsorbate by finite differences in the DFT code (86 atoms): 1,257 s on 16 vCPUs (Intel Xeon)."]}